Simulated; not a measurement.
{"material": "GaN with Sc on 8.33% of the cation sites, as a (0001) film at +2% biaxial strain", "series": ["GaN with 4 Sc on cation sites, in a cell of 48 formula units, as a film: the strain changes", "GaN with 4 X on cation sites, in a cell of 48 formula units, as a film at +2% strain: the element X changes", "GaN with n Sc on cation sites, in a cell of 48 formula units, as a film at +2% strain: the number n changes"], "method": "Plane-wave PAW DFT in our DFT code, with static nuclei, in a neutral periodic cell of 48 formula units, Ga44Sc4N48. Structures were searched with the learned potential PET-MAD, which also proposed the steps, and relaxed on r²SCAN+rVV10's forces at the k-point (¼, ¼, ¼). Values in r²SCAN, PBEsol and LDA are each relaxed again in that functional, on its own lattice, and HSE06's are single points on the r²SCAN+rVV10 structures. Energies, gaps and charges are taken on four k-points that include Γ, after a search for lower electronic states, which also tries spin in the main method, and in the others if the gap is narrow. A gap is between the last filled and the first empty level there, a defect's included. The smooth cutoff is centred at 570 eV, or 510 eV in HSE06. The film is a bulk cell with no surfaces, whose plane is held at this strain from the same composition's stress-free wurtzite phase (positive is tensile). Its height is free. The cations are in one fixed quasi-random arrangement. Coordinations are Hoppe's effective ones, with their weighted bond lengths. The layered structure is the wurtzite's own cell, relaxed with each column's mean buckling held at zero, so it needn't be a minimum. Two cells' levels are lined up by the mean electrostatic potential at their N atoms. There is no vibrational, surface or interface energy.", "known_errors": ["The checks against measurements give mean differences, for r²SCAN+rVV10 unless another method is named. Our marks were set beforehand. A value's is in brackets, and changes between compositions or stresses have to be within 50% of their size, with 80% going the right way.", "The lattice constant a, against AlScN and GaScN films: 0.8% off on 13 values (mark 1%); the changes are 31% off; 9 of 9 go the right way. This met our marks.", "The ratio c/a, against AlScN, AlBN, GaScN and ZnMgO films: 0.9% off on 20 values (mark 1.5%); the changes are 33% off; 12 of 12 go the right way. This met our marks.", "The HSE06 gap, against AlScN, AlBN, AlYN and ZnMgO films: 12% off on 13 values (mark 10%); the changes are 39% off; 7 of 8 go the right way. This missed our marks.", "The dopant's share past which rock salt is lower than wurtzite, against where it first appears in films: 33% off on 4 values (mark 25%). This missed our marks. It's 49% against 35 to 40% in AlScN, 37% against 58% in ZnMgO, and 19% against 30% in AlCrN.", "Other dopants weren't checked, nor the effects of vacancies or strain.", "VASP's r²SCAN+rVV10 differs by 1% on 7 energies (of 339 meV per formula unit on average).", "In undoped crystals, on 33 energies (of 350 meV per formula unit on average), the differences from the RPA are 3% for r²SCAN+rVV10, 5% for r²SCAN, 9% for PBEsol, 6% for LDA and 4% for HSE06.", "A doped cell's stress-free phases are searched twice, the second time harder. So a lower form may remain.", "Another quasi-random arrangement of the dopants changed 36 energies between phases by 5% on average, and 27 meV per formula unit at most."], "energy_over_the_wurtzite_phase_meV_per_formula_unit": {"layered hexagonal (held flat)": {"r²SCAN+rVV10": 414.0, "r²SCAN": 415.7, "PBEsol": 392.5, "LDA": 408.8, "HSE06": 421.5, "methods_agree_on_the_sign": "yes"}}, "lowest_of_these": {"r²SCAN+rVV10": "wurtzite", "r²SCAN": "wurtzite", "PBEsol": "wurtzite", "LDA": "wurtzite", "HSE06": "wurtzite"}, "changes": {"from": "GaN with Sc on 8.33% of the cation sites, as a (0001) film at 0% biaxial strain", "the layered hexagonal (held flat) phase's energy over the wurtzite phase's, in meV per formula unit": {"r²SCAN+rVV10": -100.4, "r²SCAN": -92.1, "PBEsol": -96.1, "LDA": -103.4, "HSE06": -93.5, "methods_agree_on_the_sign": "yes"}, "the wurtzite phase's gap, in eV": {"r²SCAN+rVV10": -0.3, "r²SCAN": -0.3, "PBEsol": -0.29, "LDA": -0.3, "HSE06": -0.31, "methods_agree_on_the_sign": "yes"}, "the wurtzite phase's last filled and first empty levels, in eV": {"HSE06": [0.14, -0.17]}}, "phases": {"wurtzite": {"search": "PET-MAD relaxed 17 starts, of which 17 kept this phase, and r²SCAN+rVV10 refined 1.", "r²SCAN+rVV10": {"a_A": 3.27, "c_A": 5.124, "c_over_a": 1.567, "mean_u": 0.3841, "least_and_most_buckling_of_a_column_A": [0.52, 0.61], "volume_per_cation_site_A3": 23.72, "by_element": {"Ga": {"coordination": 4.0, "bond_A": 1.967, "bader_charge_e": 1.65}, "Sc": {"coordination": 4.0, "bond_A": 2.084, "bader_charge_e": 1.91}, "N": {"coordination": 4.0, "bond_A": 1.974, "bader_charge_e": -1.68}}, "mean_stress_in_the_plane_GPa": 7.6}, "r²SCAN": {"a_A": 3.277, "c_A": 5.137}, "PBEsol": {"a_A": 3.274, "c_A": 5.133}, "LDA": {"a_A": 3.244, "c_A": 5.087}, "gap_eV": {"r²SCAN+rVV10": 2.26, "r²SCAN": 2.26, "PBEsol": 1.81, "LDA": 2.04, "HSE06": 3.12}}, "layered hexagonal (held flat)": {"r²SCAN+rVV10": {"a_A": 3.27, "c_A": 4.818, "c_over_a": 1.474, "mean_u": 0.5, "least_and_most_buckling_of_a_column_A": [0.0, 0.0], "volume_per_cation_site_A3": 22.3, "by_element": {"Ga": {"coordination": 3.2, "bond_A": 1.89, "bader_charge_e": 1.7}, "Sc": {"coordination": 4.3, "bond_A": 2.071, "bader_charge_e": 1.9}, "N": {"coordination": 3.2, "bond_A": 1.9, "bader_charge_e": -1.72}}, "mean_stress_in_the_plane_GPa": -9.2}, "r²SCAN": {"a_A": 3.277, "c_A": 4.861}, "PBEsol": {"a_A": 3.274, "c_A": 4.83}, "LDA": {"a_A": 3.244, "c_A": 4.779}, "gap_eV": {"r²SCAN+rVV10": 2.15, "r²SCAN": 2.1, "PBEsol": 1.66, "LDA": 1.94, "HSE06": 2.97}, "last_filled_and_first_empty_levels'_shifts_from_the_wurtzite_phase_eV": {"HSE06": [0.48, 0.32]}}}, "r²SCAN+rVV10_structure_of_the_wurtzite_phase": {"cell_A": [[9.809, 0.0, 0.0], [0.0, 11.326, 0.0], [0.0, 0.0, 10.248]], "fractional_positions": {"Ga": "0.9999 0.0011 0.0002; 0.1660 0.2501 0.9995; 0.0007 0.1666 0.2509; 0.1615 0.4154 0.2489; 0.9965 0.9997 0.5011; 0.1628 0.2510 0.5011; 0.9999 0.1670 0.7503; 0.1650 0.4179 0.7515; 0.9994 0.5003 0.0003; 0.1656 0.7498 0.9999; 0.0017 0.6670 0.2510; 0.1622 0.9157 0.2488; 0.9960 0.4989 0.5010; 0.1621 0.7520 0.5011; 0.0000 0.6662 0.7500; 0.1651 0.9168 0.7525; 0.3327 0.0002 0.0027; 0.5001 0.2487 0.0014; 0.3314 0.1700 0.2495; 0.5034 0.4115 0.2518; 0.5037 0.2468 0.4998; 0.3322 0.1632 0.7515; 0.3329 0.5004 0.0050; 0.4970 0.7518 0.9981; 0.3307 0.6730 0.2497; 0.5013 0.9182 0.2492; 0.5038 0.7517 0.5024; 0.3304 0.6685 0.7504; 0.5002 0.9170 0.7516; 0.6675 0.0000 0.0003; 0.8339 0.2491 0.0005; 0.6680 0.1652 0.2503; 0.8347 0.4127 0.2505; 0.6710 0.9987 0.5007; 0.8335 0.2492 0.5005; 0.6682 0.1629 0.7507; 0.8366 0.4164 0.7511; 0.6673 0.4965 0.0004; 0.8372 0.7521 0.9997; 0.8363 0.9190 0.2505; 0.6733 0.5004 0.5015; 0.8339 0.7502 0.5016; 0.6700 0.6688 0.7526; 0.8348 0.9171 0.7509", "Sc": "0.3326 0.0000 0.4926; 0.5000 0.4158 0.7443; 0.3299 0.5025 0.4871; 0.6671 0.6669 0.2426", "N": "0.0003 0.0025 0.1904; 0.1652 0.2505 0.1898; 0.9988 0.1651 0.4421; 0.1529 0.4124 0.4381; 0.0000 0.0010 0.6924; 0.1668 0.2503 0.6929; 0.0000 0.1669 0.9410; 0.1667 0.4173 0.9436; 0.9980 0.5007 0.1907; 0.1648 0.7501 0.1900; 0.9987 0.6647 0.4424; 0.1540 0.9135 0.4385; 0.0000 0.4999 0.6922; 0.1645 0.7517 0.6924; 0.0003 0.6661 0.9405; 0.1661 0.9167 0.9439; 0.3315 0.0014 0.1967; 0.5003 0.2469 0.1921; 0.3319 0.1779 0.4390; 0.5118 0.4124 0.4453; 0.3317 0.9975 0.6959; 0.5005 0.2378 0.6900; 0.3327 0.1663 0.9432; 0.4981 0.4161 0.9477; 0.3335 0.5005 0.2006; 0.4906 0.7560 0.1871; 0.3328 0.6813 0.4396; 0.5120 0.9139 0.4393; 0.3239 0.5052 0.6897; 0.5006 0.7499 0.6946; 0.3320 0.6663 0.9422; 0.4998 0.9183 0.9425; 0.6683 0.9997 0.1907; 0.8347 0.2476 0.1915; 0.6692 0.1641 0.4410; 0.8339 0.4146 0.4412; 0.6684 0.9976 0.6921; 0.8331 0.2496 0.6918; 0.6671 0.1663 0.9419; 0.8343 0.4153 0.9417; 0.6681 0.4890 0.1901; 0.8441 0.7560 0.1893; 0.6681 0.6661 0.4457; 0.8341 0.9158 0.4415; 0.6778 0.5051 0.6922; 0.8353 0.7518 0.6931; 0.6673 0.6668 0.9470; 0.8340 0.9177 0.9413"}}, "run_times": ["one phase's search with PET-MAD, and its r²SCAN+rVV10 relaxations in our DFT code (96 atoms): 119 s on 4 vCPUs (AMD EPYC).", "one phase's search with PET-MAD, and its r²SCAN+rVV10 relaxations in our DFT code (96 atoms): 130 s on 8 vCPUs (AMD EPYC).", "one phase's r²SCAN+rVV10 relaxations in our DFT code as a clamped film, with starts and steps from PET-MAD (96 atoms): 108 s on 8 vCPUs (AMD EPYC).", "one route's r²SCAN+rVV10 relaxations and elastic bands in our DFT code, with starts and steps from PET-MAD (96 atoms): 501 s on 8 vCPUs (AMD EPYC).", "r²SCAN+rVV10 single points in our DFT code, with a search for lower electronic states and Bader charges (96 atoms): 1,161 s on 8 vCPUs (Intel Xeon).", "the phases, bands and saddle relaxed again in r²SCAN, in our DFT code, with steps from PET-MAD (96 atoms): 679 s on 8 vCPUs (AMD EPYC).", "r²SCAN single points in our DFT code, with a search for lower electronic states (96 atoms): 466 s on 8 vCPUs (Intel Xeon).", "the phases, bands and saddle relaxed again in PBEsol, in our DFT code, with steps from PET-MAD (96 atoms): 718 s on 8 vCPUs (Intel Xeon).", "PBEsol single points in our DFT code, with a search for lower electronic states (96 atoms): 177 s on 8 vCPUs (Intel Xeon).", "the phases, bands and saddle relaxed again in LDA, in our DFT code, with steps from PET-MAD (96 atoms): 711 s on 8 vCPUs (Intel Xeon).", "LDA single points in our DFT code, with a search for lower electronic states (96 atoms): 62 s on 8 vCPUs (AMD EPYC).", "HSE06 single points in our DFT code, with a search for lower electronic states (96 atoms): 961 s on 16 vCPUs (Intel Xeon)."]}